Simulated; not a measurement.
{"formula": "Zr4CoIr", "space_group": "I422", "property": "orbital make-up of the electronic states", "method": {"name": "r²SCAN, with Löwdin's projections of the states", "program": "our DFT code", "known_error": "In our tests on 61 crystals, our DFT code and VASP agreed within 0.05 eV on a centre and 1 point on a share nine times in ten, but another choice of orbitals often changes a share by 10 to 60% of itself, and typically moves a centre by 0.1 eV, or by 0.3 for an early metal's d and 0.7 for a metal's p."}, "notes": ["Our DFT code projects the states on free atoms' orbitals, made orthogonal by Löwdin's method, and our own script averages over energy, so counts and shares are approximate.", "A shell's centre is the mean energy of the middle 80% of its filled states, over all its element's atoms, and its marks are the means around their 10% and 90% points. Its count includes its share of the bonds, so a formally empty shell has one too.", "Energies are from the Fermi level, and states are counted down to −12 eV, or −17 for Zr 4d. A shell may have gaps between its marks, so its centre is a mean and needn't be a level. Weight in a distant band can pull a mark far out, and the centre too.", "Densities of states are of both spins, and are converged to about 5%, except beside narrow peaks and in dips. Those at the Fermi level are averaged over about 0.1 eV, so beside a steep edge they take in its tail.", "The rest of the states lies in shells that aren't named, such as most elements' outer s, or in no orbital, as between the atoms. Most metals' empty p shells aren't projected on, so their neighbours' counts and shares take in part of that weight.", "These states are calculated without spin–orbit coupling, which would split Ir 5d.", "The remaining notes are on the crystal's structure and ground state.", "r²SCAN puts the magnetic metals Cr, Fe and Co too low in energy beside many of their compounds, so one that has been made can seem unstable, most of all where that element is among its competing phases.", "r²SCAN can give a metal moments that are too large, or that the real one lacks, and can choose the wrong order."], "structure": {"cell": {"a": 6.438, "c": 5.651}, "sites": [["Zr", "8j", 0.173, 0.673, 0.25], ["Co", "2a", 0, 0, 0], ["Ir", "2b", 0, 0, 0.5]], "relaxed_in": "r²SCAN", "starting_structure": "a calculated one from the Alexandria database"}, "values": {"filled_shells": {"Zr 4d": {"electrons_per_atom": 3.1, "centre_eV": -1.83, "lower_mark_eV": -4.2, "upper_mark_eV": -0.3}, "Co 3d": {"electrons_per_atom": 7.8, "centre_eV": -1.97, "lower_mark_eV": -3.2, "upper_mark_eV": -0.9}, "Ir 5d": {"electrons_per_atom": 7.9, "centre_eV": -3.56, "lower_mark_eV": -4.3, "upper_mark_eV": -1.8}}, "states_at_the_fermi_level_per_eV_per_atom": 0.93, "mean_states_per_eV_per_atom_in_ranges_from_the_fermi_level": {"−1.5 to 0 eV": 1.14, "−0.3 to 0 eV": 0.95, "0 to 0.3 eV": 0.93, "0 to 1.5 eV": 1.04}, "shares_at_the_fermi_level_percent": {"Zr 4d": 70, "Co 3d": 10, "Ir 5d": 6, "the rest": 14}, "states_at_the_fermi_level_per_eV_per_atom_of_its_element": {"Zr 4d": 0.97, "Co 3d": 0.59, "Ir 5d": 0.35}}, "ground_state": {"method": "r²SCAN", "program": "our DFT code", "energy_above_hull_meV_per_atom": 43, "magnetic_order": "antiferromagnetic"}, "notes_on_the_results": {"notes": ["Within 1.5 eV of the Fermi level the density of states, per eV and atom and averaged over about 0.1 eV, is highest (1.56) at −1.35 eV. It stays above half of that from −2.68 to +1.23 eV, which reaches beyond those 1.5 eV. Within 1.5 eV of the Fermi level it is lowest (0.75) at +1.25 eV."]}, "run_times": {"this_property": ["Our DFT code, r²SCAN single point with density of states (24 atoms, 6×6×6 k-mesh, 10×10×10 k-mesh for the density of states, spin-polarised): 4.3 min on 16 vCPUs (AMD EPYC)."]}}